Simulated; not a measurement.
{"series": "Si adatoms on metals' close-packed faces", "what_changes": "the substrate's metal", "about": "These values are gathered from the members' own records, and the series may have further members that aren't given here. A pair of members is compared in the methods that have both. The methods disagree on it if two put it in opposite orders, each by more than any stated margin, and it's otherwise too close to tell if one is within that margin. Signs are counted likewise. A percentage is null where the mean size is within the margin. Agreement between methods doesn't show that they're right.", "quantities": [{"quantity": "barrier for hopping, in the easiest direction, in eV", "methods_and_checks": ["Plane-wave PAW in the DFT code. Sites and paths were searched on a learned potential that was corrected to each member's first method, and were converged in every semilocal one, while any hybrid's values are single points. A barrier for hopping is the highest saddle on the lowest route that was found from the adatom's lowest site to a copy of it, less that site's energy. On flat faces, mostly of metals, r²SCAN+rVV10's barriers have a median error of 26% against 87 measurements, which misses our mark of 20%."], "members": [{"member": "Mg(0001)", "r²SCAN+rVV10": 0.126, "PBEsol": 0.154, "RPBE": 0.145}, {"member": "Al(111)", "r²SCAN+rVV10": 0.056, "PBEsol": 0.035, "RPBE": 0.055}, {"member": "Ti(0001)", "note": "Its own record lists a doubt.", "PBEsol": 0.086, "r²SCAN+rVV10": 0.04, "RPBE": 0.107}, {"member": "Co(0001)", "RPBE": 0.065, "r²SCAN+rVV10": 0.1}, {"member": "fcc Co(111)", "RPBE": 0.053, "r²SCAN+rVV10": 0.115}, {"member": "Ni(111)", "RPBE": 0.11, "r²SCAN+rVV10": 0.125}, {"member": "Cu(111)", "r²SCAN+rVV10": 0.061, "PBEsol": 0.06, "RPBE": 0.056}, {"member": "Zn(0001)", "r²SCAN+rVV10": 0.151, "PBEsol": 0.144, "RPBE": 0.119}, {"member": "Zr(0001)", "note": "Its own record lists a doubt.", "PBEsol": 0.185, "r²SCAN+rVV10": 0.089, "RPBE": 0.109}, {"member": "Ru(0001)", "note": "Its own record lists a doubt.", "r²SCAN+rVV10": 0.377, "PBEsol": 0.343, "RPBE": 0.327}, {"member": "Rh(111)", "note": "Its own record lists a doubt.", "PBEsol": 0.319, "r²SCAN+rVV10": 0.341, "RPBE": 0.304}, {"member": "Pd(111)", "note": "Its own record lists a doubt.", "PBEsol": 0.253, "r²SCAN+rVV10": 0.256, "RPBE": 0.219}, {"member": "Ag(111)", "r²SCAN+rVV10": 0.084, "PBEsol": 0.093, "RPBE": 0.058}, {"member": "Hf(0001)", "note": "Its own record lists a doubt.", "PBEsol": 0.191, "r²SCAN+rVV10": 0.282, "RPBE": 0.257}, {"member": "Re(0001)", "r²SCAN+rVV10": 0.257, "PBEsol": 0.223, "RPBE": 0.21}, {"member": "Os(0001)", "r²SCAN+rVV10": 0.437, "PBEsol": 0.396, "RPBE": 0.375}, {"member": "Ir(111)", "r²SCAN+rVV10": 0.35, "PBEsol": 0.331, "RPBE": 0.306}, {"member": "Pt(111)", "note": "Its own record lists a doubt.", "r²SCAN+rVV10": 0.365, "PBEsol": 0.343, "RPBE": 0.329}, {"member": "Au(111)", "note": "Its own record lists a doubt, and the adatom is only metastable on the surface.", "r²SCAN+rVV10": 0.206, "PBEsol": 0.193, "RPBE": 0.16}], "agreement": {"margin": 0.02, "RPBE against r²SCAN+rVV10": {"on_each_member's_sign": {"agree": 19, "disagree": 0}, "on_each_pair's_order": {"agree": 138, "disagree": 6, "too_close_to_tell": 27}, "mean_difference": -0.0239, "mean_absolute_difference_as_percent_of_the_mean_size": 17.4, "mean_absolute_difference_in_changes_between_members_as_percent_of_their_mean_size": 23.4}, "PBEsol against r²SCAN+rVV10": {"on_each_member's_sign": {"agree": 16, "disagree": 0}, "on_each_pair's_order": {"agree": 102, "disagree": 5, "too_close_to_tell": 13}, "mean_difference": -0.00806, "mean_absolute_difference_as_percent_of_the_mean_size": 14.0, "mean_absolute_difference_in_changes_between_members_as_percent_of_their_mean_size": 28.2}}}, {"quantity": "barrier for exchange with a surface atom, in eV", "methods_and_checks": ["Plane-wave PAW in the DFT code. Sites and paths were searched on a learned potential that was corrected to each member's first method, and were converged in every semilocal one, while any hybrid's values are single points. In an exchange the adatom takes a surface atom's place, and that atom becomes the adatom. On flat faces, mostly of metals, r²SCAN+rVV10's barriers have a median error of 26% against 87 measurements, which misses our mark of 20%."], "members": [{"member": "Mg(0001)", "r²SCAN+rVV10": 0.311, "PBEsol": 0.231, "RPBE": 0.253}, {"member": "Ti(0001)", "note": "Its own record lists a doubt.", "PBEsol": 0.486, "r²SCAN+rVV10": 1.081, "RPBE": 0.928}, {"member": "Zr(0001)", "note": "Its own record lists a doubt.", "PBEsol": 0.614, "RPBE": 0.697}, {"member": "Ag(111)", "r²SCAN+rVV10": 0.629, "PBEsol": 0.67, "RPBE": 0.37}, {"member": "Au(111)", "note": "Its own record lists a doubt, and the adatom is only metastable on the surface.", "RPBE": 0.154}], "agreement": {"margin": 0.02, "all methods": {"on_each_member's_sign": {"agree": 4, "disagree": 0}, "on_each_pair's_order": {"agree": 3, "disagree": 3}}, "PBEsol against RPBE": {"on_each_member's_sign": {"agree": 4, "disagree": 0}, "on_each_pair's_order": {"agree": 3, "disagree": 3}, "mean_difference": -0.0617, "mean_absolute_difference_as_percent_of_the_mean_size": 37.7, "mean_absolute_difference_in_changes_between_members_as_percent_of_their_mean_size": 97.2}, "r²SCAN+rVV10 against RPBE": {"on_each_member's_sign": {"agree": 3, "disagree": 0}, "on_each_pair's_order": {"agree": 3, "disagree": 0}, "mean_difference": 0.157, "mean_absolute_difference_as_percent_of_the_mean_size": 30.3, "mean_absolute_difference_in_changes_between_members_as_percent_of_their_mean_size": 29.8}}}, {"quantity": "adsorption energy, in eV", "methods_and_checks": ["Plane-wave PAW in the DFT code. Sites and paths were searched on a learned potential that was corrected to each member's first method, and were converged in every semilocal one, while any hybrid's values are single points. An adsorption energy is from the clean slab and the free atom, and is negative where the atom binds. Against 26 measured adsorption energies of metal atoms, nearly all on metals, r²SCAN+rVV10's median error is 26% (0.53 eV; always guessing the measured median gives 15%), and it binds too strongly in 21. That misses our mark of 10%."], "members": [{"member": "Mg(0001)", "r²SCAN+rVV10": -3.315, "PBEsol": -3.606, "RPBE": -3.066}, {"member": "Al(111)", "r²SCAN+rVV10": -4.12, "PBEsol": -4.356, "RPBE": -3.751}, {"member": "Ti(0001)", "note": "Its own record lists a doubt.", "PBEsol": -5.483, "r²SCAN+rVV10": -5.058, "RPBE": -4.699}, {"member": "Co(0001)", "RPBE": -4.35, "r²SCAN+rVV10": -4.976}, {"member": "fcc Co(111)", "RPBE": -4.342, "r²SCAN+rVV10": -5.129}, {"member": "Ni(111)", "RPBE": -4.692, "r²SCAN+rVV10": -5.351}, {"member": "Cu(111)", "r²SCAN+rVV10": -4.114, "PBEsol": -4.309, "RPBE": -3.463}, {"member": "Zn(0001)", "r²SCAN+rVV10": -3.195, "PBEsol": -3.459, "RPBE": -2.793}, {"member": "Zr(0001)", "note": "Its own record lists a doubt.", "PBEsol": -5.443, "r²SCAN+rVV10": -5.171, "RPBE": -4.631}, {"member": "Ru(0001)", "note": "Its own record lists a doubt.", "r²SCAN+rVV10": -5.896, "PBEsol": -6.01, "RPBE": -5.157}, {"member": "Rh(111)", "note": "Its own record lists a doubt.", "PBEsol": -6.226, "r²SCAN+rVV10": -6.084, "RPBE": -5.331}, {"member": "Pd(111)", "note": "Its own record lists a doubt.", "PBEsol": -6.478, "r²SCAN+rVV10": -6.17, "RPBE": -5.468}, {"member": "Ag(111)", "r²SCAN+rVV10": -3.266, "PBEsol": -3.635, "RPBE": -2.711}, {"member": "Hf(0001)", "note": "Its own record lists a doubt.", "PBEsol": -5.32, "r²SCAN+rVV10": -5.254, "RPBE": -4.64}, {"member": "Re(0001)", "r²SCAN+rVV10": -5.521, "PBEsol": -5.625, "RPBE": -4.788}, {"member": "Os(0001)", "r²SCAN+rVV10": -5.935, "PBEsol": -6.036, "RPBE": -5.198}, {"member": "Ir(111)", "r²SCAN+rVV10": -6.069, "PBEsol": -6.16, "RPBE": -5.303}, {"member": "Pt(111)", "note": "Its own record lists a doubt.", "r²SCAN+rVV10": -6.481, "PBEsol": -6.542, "RPBE": -5.689}, {"member": "Au(111)", "note": "Its own record lists a doubt, and the adatom is only metastable on the surface.", "r²SCAN+rVV10": -4.336, "PBEsol": -4.632, "RPBE": -3.75}], "agreement": {"margin": 0.02, "all methods": {"on_each_member's_sign": {"agree": 19, "disagree": 0}, "on_each_pair's_order": {"agree": 160, "disagree": 6, "too_close_to_tell": 5}}, "RPBE against r²SCAN+rVV10": {"on_each_member's_sign": {"agree": 19, "disagree": 0}, "on_each_pair's_order": {"agree": 161, "disagree": 4, "too_close_to_tell": 6}, "mean_difference": 0.612, "mean_absolute_difference_as_percent_of_the_mean_size": 12.2, "mean_absolute_difference_in_changes_between_members_as_percent_of_their_mean_size": 15.3}, "PBEsol against r²SCAN+rVV10": {"on_each_member's_sign": {"agree": 16, "disagree": 0}, "on_each_pair's_order": {"agree": 114, "disagree": 4, "too_close_to_tell": 2}, "mean_difference": -0.208, "mean_absolute_difference_as_percent_of_the_mean_size": 4.2, "mean_absolute_difference_in_changes_between_members_as_percent_of_their_mean_size": 10.2}}}]}